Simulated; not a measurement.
{"property": "binding energies and charge levels of a defect pair", "host": "β-Ga₂O₃", "formula": "Ga2O3", "space_group": "C2/m", "defect": "Hf on a site of Ga next to S on a site of O", "symbol": "Hf_Ga–S_O", "method": "The defects' values and the gaps are calculated by DFT, and not measured. The main ones are the hybrid HSE06's, with PBE0's and r²SCAN's beside them where those were obtained. The program is the DFT code, a plane-wave PAW code, at 420 eV, with one mean-value k-point in each supercell. In every functional the cell is held at r²SCAN's lattice, and the host's sites and the distances between them are r²SCAN's. At each charge r²SCAN relaxed many starts in the small cell (sites, bonds made or broken, spins and random moves), and the best of those in the main cell. HSE06 then relaxed the best few at the charges that might be stable, with further starts where a carrier might settle on one atom. PBE0, whose gap is wider, relaxed HSE06's lowest states again. Charged cells have Kumagai and Oba's correction (Phys. Rev. B 89, 195205), by our own code, with the static permittivity. Band edges are the perfect crystal's in the same functional, a hybrid's from a coarse mesh plus r²SCAN's change to a fine one, and they aren't shifted to the measured gap. As a check of the size, r²SCAN's lowest structures were relaxed again in the large cell. There is no spin–orbit coupling, dispersion term or vibrational energy. Each run's spin is collinear and fixed. Open shells with no net spin were tried only on dangling bonds in a covalent crystal, or where some moments had turned over by themselves. Holes on separate anions were mostly tried only with parallel spins, so their net spin is undecided.", "known_error": "Against 60 measured levels of pairs, most of them in Si and none a deep one in an oxide, this method's HSE06 missed by 0.09 eV on average and by at most 0.42, so close levels or spins may be in the wrong order, and 14 of the 60 came out metastable or at or beyond a band's edge. Against 18 measured binding energies HSE06 missed by 0.21 eV on average and by at most 0.74, nearly always binding too strongly. Other functionals' values weren't checked against measurements. Levels in wide-gap oxides and nitrides are probably less sure, since they move with the share of exact exchange. The large cell moved about 95% of r²SCAN's levels and bindings by 0.09 eV or less, though it tends to move a layered host's further. Searching 61 defects again, with three times the random moves, found a lower state in HSE06 for 5 of them, by 0.2 to 0.5 eV, and at 7 of 183 stable charges.", "definitions": "The two parts are nearest neighbours of their kinds of site, and an interstitial lies beside its partner or on an atom beside it. A binding energy is the separate parts' energy less the pair's, so it's positive where they attract. At a fixed charge the parts share it in the cheapest way that their counted states allow, which may leave a hole (h⁺) or an electron (e⁻) to the crystal. At a given Fermi level each has its own stable charge, and electrons come and go at that level. A neutral defect is the lowest of its neutral state and its charged ones with their carriers given to the crystal, at the band's edge or self-trapped. Each charge has the lowest sites, shape and spin that were found for it, so a level may join states on unlike sites. Levels are thermodynamic. Stable charges, structures and unlabelled values are HSE06's. A level at or just beyond an edge is of a localised state, and may lie inside the real gap, above all where HSE06's is too narrow. Another functional's values are for the same charges, from its own valence band, and may lie outside its own gap. They're left out where no such state was obtained in it, or its lowest isn't counted. A state isn't counted if a carrier has over 30% of its weight spread on the far half of the atoms, so shallow, hydrogen-like levels are missing, and such a donor or acceptor shows as charged across the gap. Nor is one in which the host breaks down at an extreme charge, by joining its anions with more holes than the parts bring or by further atoms leaving their sites, though most that have a milder charge's shape do count, as do most pairs with v_O at +2. Such states weren't searched in full. A state's energy is its cell's less the perfect cell's, with its electrons exchanged at the valence band's top and no reservoir for its atoms. Its nearest atoms are in Å from its middle. An atom's moment is the spin in its share of the cell, which can be a neighbour's dangling bond's. A small v is a vacancy.", "notes_with_values_in_HSE06_unless_they_name_another_method": ["Some of these results are doubtful; see the notes after them."], "band_gap_eV": {"HSE06": 4.18, "PBE0": 4.9, "r2SCAN": 3.03}, "binding_energies": {"at_fixed_charge": [{"reaction": "Hf_Ga(+1) + S_O(+4) → Hf_Ga–S_O(+5)", "binding_eV": {"HSE06": -1.62, "PBE0": -1.64, "r2SCAN": -1.53, "r2SCAN_in_the_large_cell": -1.47}}, {"reaction": "Hf_Ga(+1) + S_O(+2) → Hf_Ga–S_O(+3)", "binding_eV": {"HSE06": -1.07, "PBE0": -1.07, "r2SCAN": -1.06, "r2SCAN_in_the_large_cell": -1.05}}, {"reaction": "Hf_Ga(+1) + S_O(0) → Hf_Ga–S_O(+1)", "binding_eV": {"HSE06": -0.56, "PBE0": -0.56, "r2SCAN": -0.55, "r2SCAN_in_the_large_cell": -0.54}}], "by_fermi_level_in_HSE06": [{"fermi_level": "the host's own trapped hole's", "reaction": "Hf_Ga(+1) + S_O(+4) → Hf_Ga–S_O(+5)", "doubt": "Undecided, since in HSE06 it would move by -0.8 eV with the rearranged states that aren't counted.", "binding_eV": {"HSE06": -1.62}}, {"fermi_level": "mid-gap", "reaction": "Hf_Ga(+1) + S_O(0) → Hf_Ga–S_O(+1)", "binding_eV": {"HSE06": -0.56}}, {"fermi_level": "the conduction band's bottom", "reaction": "Hf_Ga(+1) + S_O(0) → Hf_Ga–S_O(+1)", "binding_eV": {"HSE06": -0.56}}], "between_neutral_defects_in_HSE06": {"binding_eV": {"HSE06": -0.56}, "with_their_carriers_in_the_crystal": ["Hf_Ga–S_O(+1)", "Hf_Ga(+1)"]}, "further_apart_in_r2SCAN": {"charge": 1, "about": "Some pairings beyond nearest neighbours, on the nearest pair's kinds of site, each relaxed once at its spin, with no search. A negative energy means that it's bound more strongly.", "pairings": [{"sites_apart_Å": 3.53, "energy_above_the_nearest_pair_eV": {"r2SCAN": -0.65}}, {"sites_apart_Å": 3.65, "energy_above_the_nearest_pair_eV": {"r2SCAN": -0.73}}, {"sites_apart_Å": 4.4, "energy_above_the_nearest_pair_eV": {"r2SCAN": -0.43}}]}}, "stable_charges_in_HSE06": [5, 3, 1], "charge_transition_levels": [{"transition": "(+5/+3)", "above_valence_band_eV": {"HSE06": 0.91, "PBE0": 1.29, "r2SCAN": 0.01, "r2SCAN_in_the_large_cell": 0.05}, "below_conduction_band_in_HSE06_eV": 3.28}, {"transition": "(+3/+1)", "above_valence_band_eV": {"HSE06": 1.29, "PBE0": 1.68, "r2SCAN": 0.38, "r2SCAN_in_the_large_cell": 0.38}, "below_conduction_band_in_HSE06_eV": 2.89}], "levels_of_metastable_charges_between": [{"transition": "(+5/+4)", "above_valence_band_eV": {"HSE06": 1.49, "r2SCAN": 0.38}, "below_conduction_band_in_HSE06_eV": 2.69}, {"transition": "(+4/+3)", "above_valence_band_eV": {"HSE06": 0.32, "r2SCAN": -0.36}, "below_conduction_band_in_HSE06_eV": 3.86}, {"transition": "(+3/+2)", "above_valence_band_eV": {"HSE06": 1.84, "r2SCAN": 0.73}, "below_conduction_band_in_HSE06_eV": 2.34}, {"transition": "(+2/+1)", "above_valence_band_eV": {"HSE06": 0.75, "r2SCAN": 0.04}, "below_conduction_band_in_HSE06_eV": 3.44}], "parts_alone": {"Hf_Ga": {"stable_charges_in_HSE06": [1], "charge_transition_levels": []}, "S_O": {"stable_charges_in_HSE06": [4, 2, 0], "charge_transition_levels": [{"transition": "(+4/+2)", "above_valence_band_eV": {"HSE06": 1.18, "PBE0": 1.57, "r2SCAN": 0.25, "r2SCAN_in_the_large_cell": 0.26}, "below_conduction_band_in_HSE06_eV": 3.0}, {"transition": "(+2/0)", "above_valence_band_eV": {"HSE06": 1.55, "PBE0": 1.94, "r2SCAN": 0.64, "r2SCAN_in_the_large_cell": 0.64}, "below_conduction_band_in_HSE06_eV": 2.63}], "levels_of_metastable_charges_between": [{"transition": "(+4/+3)", "above_valence_band_eV": {"HSE06": 1.83, "r2SCAN": 0.7}, "below_conduction_band_in_HSE06_eV": 2.35}, {"transition": "(+3/+2)", "above_valence_band_eV": {"HSE06": 0.53, "r2SCAN": -0.2}, "below_conduction_band_in_HSE06_eV": 3.65}, {"transition": "(+2/+1)", "above_valence_band_eV": {"HSE06": 2.06, "PBE0": 2.45, "r2SCAN": 0.9, "r2SCAN_in_the_large_cell": 0.9}, "below_conduction_band_in_HSE06_eV": 2.13}, {"transition": "(+1/0)", "above_valence_band_eV": {"HSE06": 1.05, "PBE0": 1.43, "r2SCAN": 0.38, "r2SCAN_in_the_large_cell": 0.38}, "below_conduction_band_in_HSE06_eV": 3.14}]}}, "states": [{"method": "HSE06", "charge": 5, "stable_for_fermi_levels_eV": [0.0, 0.91], "net_spin_μB": 0, "structure": "One Hf lies between the sites, with 6 O at 1.94 to 2.33 Å and 1 S at 2.75 Å. One S lies between the sites, with 2 O at 1.60 Å and 1 Hf at 2.75 Å. A 4-fold site of Ga is empty, 1.10 Å from the Hf and 1.76 Å from the S. A 3-fold site of O is empty, 2.93 Å from the Hf and 1.17 Å from the S. The two empty sites are 1.83 Å apart. Those two atoms are 2.75 Å apart. Of the host's other atoms, these have drawn apart: Ga–O from 1.94 to 2.72 Å and Ga–O from 1.94 to 2.74 Å.", "energy_eV": {"HSE06": -12283.795}, "of_which_Kumagai_Oba_correction_eV": 4.519, "nearest_atoms": ["Hf 0.75 0.00 1.49", "S -1.03 0.00 -0.61", "O -2.06 1.20 -0.38", "O -2.07 -1.19 -0.35", "O 1.40 1.61 0.62", "O 1.40 -1.61 0.61", "O -1.18 0.00 2.02", "Ga 0.35 -1.68 -2.72", "Ga 0.34 1.68 -2.74", "O 2.86 -0.01 2.34", "O 0.78 -1.39 3.35", "O 0.79 1.39 3.36", "O 0.45 -0.02 -3.83"], "next_state_found": {"method": "HSE06", "higher_by_eV": {"HSE06": 0.13}, "net_spin_μB": 0, "structure": "One S lies between the sites, with 2 O at 1.57 to 1.58 Å, 1 Ga at 2.38 Å and 1 Hf at 2.91 Å. One Hf lies 0.30 Å from a 6-fold site of Ga, with 5 O at 1.95 to 2.12 Å and 1 S at 2.91 Å. A 3-fold site of O is empty, 1.17 Å from the S and 2.22 Å from the Hf. Those two atoms are 2.91 Å apart. Of the host's other atoms, these have drawn apart: Ga–O from 1.94 to 2.53 Å, O–Ga from 1.94 to 2.69 Å and Ga–O from 1.94 to 2.87 Å."}}, {"method": "HSE06", "charge": 4, "stable_for_fermi_levels_eV": null, "net_spin_μB": 1, "structure": "One Hf lies between the sites, with 6 O at 1.94 to 2.32 Å and 1 S at 2.69 Å. One S lies 0.85 Å from a 3-fold site of O, with 1 O at 1.58 Å, 1 Ga at 2.55 Å and 1 Hf at 2.69 Å. A 4-fold site of Ga is empty, 1.16 Å from the Hf and 1.58 Å from the S. Those two atoms are 2.69 Å apart. Of the host's other atoms, these have drawn apart: Ga–O from 1.94 to 2.93 Å. Its largest moments, in μB, are 0.61 on S and 0.18 on O.", "energy_eV": {"HSE06": -12282.306}, "of_which_Kumagai_Oba_correction_eV": 3.141}, {"method": "HSE06", "charge": 3, "stable_for_fermi_levels_eV": [0.91, 1.29], "net_spin_μB": 0, "structure": "One Hf lies on a 6-fold site of Ga, with 5 O at 1.99 to 2.14 Å and 1 S at 2.68 Å. One S lies 0.69 Å from a 3-fold site of O, with 1 O at 1.64 Å, 2 Ga at 2.28 to 2.38 Å and 1 Hf at 2.68 Å. Those two atoms are 2.68 Å apart. Of the host's other atoms, these have drawn apart: Ga–O from 1.94 to 2.99 Å.", "energy_eV": {"HSE06": -12281.984}, "of_which_Kumagai_Oba_correction_eV": 1.928, "nearest_atoms": ["Hf -0.44 0.97 0.81", "S 0.44 -0.97 -0.81", "O 1.87 -1.65 -1.23", "O -0.60 2.41 2.18", "O -0.08 2.44 -0.51", "O -2.37 0.80 0.26", "O 1.56 0.87 1.39", "O -0.60 -0.72 2.11", "Ga -0.73 -0.71 -2.75", "Ga -0.49 -2.40 0.85"], "next_state_found": {"method": "HSE06", "higher_by_eV": {"HSE06": 0.19}, "net_spin_μB": 0, "structure": "One Hf lies between the sites, with 6 O at 1.95 to 2.38 Å and 1 S at 2.64 Å. One S lies 0.70 Å from a 3-fold site of O, with 1 O at 1.68 Å, 2 Ga at 2.40 to 2.70 Å and 1 Hf at 2.64 Å. A 4-fold site of Ga is empty, 1.10 Å from the Hf and 1.57 Å from the S. Those two atoms are 2.64 Å apart. Of the host's other atoms, these have drawn apart: Ga–O from 1.94 to 2.98 Å."}}, {"method": "HSE06", "charge": 2, "stable_for_fermi_levels_eV": null, "net_spin_μB": 1, "structure": "One Hf lies on a 6-fold site of Ga, with 5 O at 2.01 to 2.13 Å and 1 S at 2.58 Å. One S lies 0.59 Å from a 3-fold site of O, with 2 Ga at 2.23 to 2.34 Å, 3 O at 2.40 to 2.84 Å and 1 Hf at 2.58 Å. Those two atoms are 2.58 Å apart. Its largest moments, in μB, are 0.47 on S and 0.39 on O.", "energy_eV": {"HSE06": -12280.142}, "of_which_Kumagai_Oba_correction_eV": 1.033}, {"method": "HSE06", "charge": 1, "stable_for_fermi_levels_eV": [1.29, 4.18], "net_spin_μB": 0, "structure": "One Hf lies on a 6-fold site of Ga, with 5 O at 2.00 to 2.15 Å and 1 S at 2.45 Å. One S lies 0.49 Å from a 3-fold site of O, with 2 Ga at 2.19 to 2.29 Å, 1 Hf at 2.45 Å and 3 O at 2.79 to 2.83 Å. Those two atoms are 2.45 Å apart.", "energy_eV": {"HSE06": -12279.395}, "of_which_Kumagai_Oba_correction_eV": 0.378, "nearest_atoms": ["Hf -0.47 -0.86 0.74", "S 0.47 0.86 -0.74", "O -2.38 -0.74 0.18", "O -0.04 -2.34 -0.58", "O -0.52 -2.37 2.11", "O -0.52 0.80 2.07", "O 1.60 -0.81 1.35", "Ga -0.56 0.78 -2.68", "Ga -0.38 2.45 0.66"], "next_state_found": {"method": "HSE06", "higher_by_eV": {"HSE06": 0.58}, "net_spin_μB": 0, "structure": "One Hf lies 0.97 Å from a 4-fold site of Ga, with 6 O at 1.96 to 2.46 Å and 1 S at 2.56 Å. One S lies 0.39 Å from a 3-fold site of O, with 2 Ga at 2.29 Å, 1 Hf at 2.56 Å and 2 O at 2.95 Å. Those two atoms are 2.56 Å apart."}}], "search": {"charges_tried": [-1, 0, 1, 2, 3, 4, 5, 6, 7, 8], "r2SCAN_relaxations_in_the_small_cell": 534, "r2SCAN_relaxations_in_the_main_cell": 62, "HSE06_relaxations": 29}, "host_crystal": {"lattice": "relaxed in r²SCAN", "primitive_cell_Å": ["0.0000 3.0389 0.0000", "-1.3883 0.0000 5.6397", "6.1273 -1.5195 0.0024"], "atoms_Å": ["Ga 0.7000 0.0000 1.6630", "Ga 4.0390 1.5195 3.9792", "Ga 3.9246 0.0000 1.0480", "Ga 0.8144 1.5195 4.5941", "O 1.1667 0.0000 3.4363", "O 3.5723 1.5195 2.2059", "O 2.0360 0.0000 0.3591", "O 2.7030 1.5195 5.2830", "O 5.0319 0.0000 4.2674", "O -0.2929 1.5195 1.3748"], "static_permittivity_in_r2SCAN_xx_yy_zz": [10.2, 10.4, 12.2], "supercells": {"small": {"atoms": 80, "nearest_image_Å": 9.5}, "main": {"atoms": 170, "nearest_image_Å": 12.6, "matrix": [[-2, -2, -1], [-4, 1, 0], [1, -1, -2]], "k_point": [0.23, -0.188, -0.083]}, "large": {"atoms": 340, "nearest_image_Å": 16.3}}}, "notes_on_the_results": {"notes_with_values_in_HSE06_unless_they_name_another_method": ["Hf_Ga–S_O(+5) has a charge correction of 4.5 eV, so its energy is less sure.", "Hf_Ga–S_O(+5) fits a point charge poorly, so its correction may be off by 0.2 eV, by a rough estimate.", "Hf_Ga–S_O(+5) has a state in which atoms of the host have joined or left their sites, which isn't counted, whether the host or a guest holds the further holes. It would lie under the less positive charges for a Fermi level below 0.99 eV. The state that is given lies 0.17 eV above it.", "Hf_Ga–S_O(+7) has a state in which atoms of the host have joined or left their sites, which isn't counted, whether the host or a guest holds the further holes. It would lie under the less positive charges for a Fermi level below 0.95 eV.", "S_O(+4) has a charge correction of 2.5 eV, so its energy is less sure.", "S_O(+4) has a state in which atoms of the host have joined or left their sites, which isn't counted, whether the host or a guest holds the further holes. It would lie under the less positive charges for a Fermi level below 1.31 eV. The state that is given lies 0.26 eV above it.", "S_O(+5) has a state in which atoms of the host have joined or left their sites, which isn't counted, whether the host or a guest holds the further holes. It would lie under the less positive charges for a Fermi level below 1.03 eV.", "S_O(+6) has a state in which atoms of the host have joined or left their sites, which isn't counted, whether the host or a guest holds the further holes. It would lie under the less positive charges for a Fermi level below 1.29 eV.", "In HSE06 the host traps a hole by itself, 0.24 eV from the band's edge, so a further one that a defect holds no more than 0.05 eV deeper isn't counted."]}, "run_times": ["search of many r²SCAN relaxations, four at a time, in the small cell, 13 runs (80 atoms): 842 to 1,575 s each on 16 vCPUs (AMD EPYC).", "r²SCAN relaxation, in the main cell, 66 runs: 52 to 388 s each on 8 vCPUs (AMD EPYC, Intel Xeon).", "HSE06 band edges, in the primitive cell (10 atoms): 16 s on 32 vCPUs (AMD EPYC).", "r²SCAN band edges, in the primitive cell, 2 runs (10 atoms): 4 to 44 s each on 32 vCPUs (AMD EPYC).", "HSE06 relaxation, in the main cell, 30 runs: 7 to 27 s each on one H100.", "r²SCAN relaxation, in the large cell: 58 s on 32 vCPUs (AMD EPYC).", "r²SCAN relaxation, in the large cell, 4 runs: 6 to 8 s each on one H100.", "PBE0 relaxation, in the main cell, 5 runs: 6 to 7 s each on one H100.", "PBE0 band edges, in the primitive cell (10 atoms): 13 s on 32 vCPUs (AMD EPYC)."]}